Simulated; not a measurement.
{"formula": "RbZn2(BO3)Br2", "space_group": "R32", "property": "Raman spectrum", "method": {"name": "harmonic modes at Γ, from force constants, Born charges and Raman tensors by perturbation theory in r²SCAN, with Placzek's formula for a powder's areas at 532 nm and 300 K, off resonance", "program": "The DFT code, with our own scripts for the modes, their symmetries and their areas", "known_error": "In our tests on 40 insulators, half of 110 measured Raman lines were met within 1.4%, and nine in ten within 7%; the line of largest area was the one that is measured strongest in 8 of 10 crystals (whose spectra we took from memory), and no efficiency was set against a measured one."}, "notes": ["Strongest means of largest area. Widths aren't calculated, and a narrow line may stand taller.", "Only a few kinds of bond are examined in naming a mode's motion, so it may also stretch others.", "Stability away from Γ wasn't calculated.", "The remaining notes are on the crystal's structure and ground state.", "The gap in r²SCAN is typically 20 to 30% too narrow, by our tests."], "values": {"lines_allowed_by_symmetry": 11, "strongest_line_cm-1": 61, "strongest_line_percent_of_area": 67, "strongest_line_efficiency_1e-9_per_cm_per_sr": 72, "total_efficiency_1e-9_per_cm_per_sr": 110, "lines": [{"frequency_cm-1": 32, "symmetry": "E", "area_percent_of_strongest": null, "kinetic_energy_and_motion": "Zn 36%, Br 25%, Rb 19%"}, {"frequency_cm-1": 61, "symmetry": "E", "area_percent_of_strongest": 100, "kinetic_energy_and_motion": "Br 97%"}, {"frequency_cm-1": 91, "symmetry": "E", "area_percent_of_strongest": "<1", "kinetic_energy_and_motion": "Rb 61%, Br 39%"}, {"frequency_cm-1": 112, "symmetry": "A1", "area_percent_of_strongest": 28, "kinetic_energy_and_motion": "Br 66%, Zn 34%"}, {"frequency_cm-1": 164, "symmetry": "E", "area_percent_of_strongest": 2, "kinetic_energy_and_motion": "O 63%, Zn 35%; turns BO₃ groups"}, {"frequency_cm-1": 218, "symmetry": "E", "area_percent_of_strongest": 3, "kinetic_energy_and_motion": "Zn 72%, O 28%"}, {"frequency_cm-1": 235, "symmetry": "A1", "area_percent_of_strongest": 11, "kinetic_energy_and_motion": "Zn 65%, Br 34%"}, {"frequency_cm-1": 390, "symmetry": "E", "area_percent_of_strongest": "<1", "kinetic_energy_and_motion": "O 63%, Zn 25%; shifts BO₃ groups"}, {"frequency_cm-1": 691, "symmetry": "E", "area_percent_of_strongest": 2, "kinetic_energy_and_motion": "O 91%; bends BO₃ groups"}, {"frequency_cm-1": 967, "symmetry": "A1", "area_percent_of_strongest": 2, "kinetic_energy_and_motion": "O 100%; stretches B–O symmetrically"}, {"frequency_cm-1": 1257, "symmetry": "E", "area_percent_of_strongest": 1, "kinetic_energy_and_motion": "B 74%, O 26%; stretches B–O antisymmetrically"}], "optical_modes_by_where_symmetry_allows_them": {"Raman": "3A1", "infrared": "5A2", "Raman and infrared": "8E"}, "mean_electronic_permittivity": 2.55}, "structure": {"cell": {"a": 4.986, "c": 29.466}, "sites": [["Rb", "3a", 0, 0, 0], ["Zn", "6c", 0, 0, 0.1902], ["B", "3b", 0, 0, 0.5], ["O", "9e", 0.2759, 0, 0.5], ["Br", "6c", 0, 0, 0.2717]], "relaxed_in": "r²SCAN", "starting_structure": "a calculated one from the Open Quantum Materials Database"}, "ground_state": {"method": "r²SCAN", "program": "dft", "energy_above_hull_meV_per_atom": 0, "magnetic_order": "none"}, "notes_on_the_results": {"notes": ["Its lines under 50 cm⁻¹ aren't counted among the strongest, in the shares or in the efficiencies. They lie close to the laser's own line, and their areas go nearly as the inverse square of an unsure frequency. As calculated, and in percent of the strongest line above 50 cm⁻¹, the area is 8 at 32 cm⁻¹.", "Polar modes are given at their transverse frequencies, with only the Raman area that is scattered within about 15 cm⁻¹ of those. Their longitudinal and oblique waves scatter at other frequencies, up to 1310 cm⁻¹, and are left out of the lines, the total and the shares."]}, "run_times": {"this_property": ["r²SCAN DFPT Γ-point phonons, permittivity and Born charges with their ground state (9 atoms, 49 k-points, further k-points of its own for the field's response): 15 s on 16 vCPUs (AMD EPYC).", "r²SCAN DFPT Raman tensors and χ⁽²⁾ with their ground state (9 atoms, 16 k-points, 108-point k-mesh for the density and further k-points of its own for the field's response): 55 s on 16 vCPUs (Intel Xeon).", "Together these used 19 vCPU-minutes."]}}